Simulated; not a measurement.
{"title": "Selective deposition: a molecule's loss from a full layer of IMe [1,3-dimethylimidazol-2-ylidene] on bare W(110), by H₂O [water]", "notation": "A star marks what is bound to the surface. Where an atom or a bond is called the face's, it may be the layer's.", "scope": "Only a few sorts of loss were searched, and “the by-product” is whatever leaves the layer. The co-reactant has to react within the layer. Any that splits elsewhere on the metal and diffuses in is left out. No other isomer of what leaves was searched.", "series": [{"series": "Selective deposition: a molecule's loss from a layer of IMe [1,3-dimethylimidazol-2-ylidene] on each surface, by H₂O [water]", "what_changes": "the surface"}, {"series": "Selective deposition: a molecule's loss from a layer of each inhibitor on bare W(110), by H₂O [water]", "what_changes": "the inhibitor"}, {"series": "Selective deposition: a molecule's loss from a layer of IMe [1,3-dimethylimidazol-2-ylidene] on bare W(110), by each co-reactant", "what_changes": "the co-reactant"}], "method": {"slab": "The slab was cut from the bulk crystal, with 4 atomic layers. The lowest 2 are held at the bulk's places. Its pattern was then repeated in a wider cell. It carries a layer of C₅H₇N₂ from IMe, held by C–W bonds (IMe → C₅H₇N₂* + ½ H₂), with 5 in the cell, or 3.4 per nm². Learned potentials proposed that packing, and it's full by our own criterion. For each sort of loss up to three molecules were tried, from the half that the potential finds better held (or the nearest pairs, for a disulfide), and the easiest is given. A weaker one may go sooner, and the last ones later. For this record DFT relaxed all but the 42 held atoms of the slab's 154 (W₈₄C₂₅H₃₅N₁₀), in a periodic cell of 12.94 by 12.94 Å at 118° (1.48 nm²) that is 27.5 Å high.", "dft": "Plane-wave PAW DFT, with a cutoff of 540 eV (around which the plane waves fade out), a 2×2 mesh of k-points shifted from Γ by 0.5 and 0.5 of a step, Gaussian smearing of 0.2 eV and a dipole correction. Each gas is one molecule in a box, at the same cutoff. Structures were converged on r²SCAN+rVV10's own forces, to 0.03 eV/Å unless a doubt says otherwise, by our optimiser, in which a learned potential only chooses the next point. Each energy is then a single point with a search for lower electronic states, magnetic ones included. The values in optB88-vdW, rev-vdW-DF2 and RPBE are such single points on r²SCAN+rVV10's structures, and not those methods' own minima or saddles. RPBE has no dispersion term, so can put a state that dispersion binds, as it does a large adsorbed molecule, far too high.", "search_for_poses": "The bound state is the lowest unreacted one that the searches for reactions met, so only places near the reacting sites were tried.", "search_for_reactions": "The sorts of reaction were chosen by rule, from the molecule's groups and the face's sites. Each was searched with the potential PET-MAD (PET-MAD-S 1.6, learned from r²SCAN without spin), with D3(BJ) added, from many docked starts at a few sites of each kind, by climbing from half-made bonds and by driving them. DFT followed the likeliest paths of the likeliest sorts, going by their tops and by how firmly their products are held. A product is its own path's, and a lower one may lie at another site. A saddle has a negative curvature in DFT, and was followed down on both sides. No barrier was searched for between the gas, the bound state and a path's own start. A lower path, or another reaction altogether, may exist.", "warnings": "The optimiser's points go through the program's interface for dynamics, which can warn of a trajectory's energy whenever the search jumps to an unrelated structure. A real change of electronic state at a given structure shows against its single point, and is then listed as a doubt.", "states": "All of these are r²SCAN+rVV10's, unless a key names another method. An atom's number is its place in the cell, and a bonded neighbour is any atom within about 1.3 times the sum of the covalent radii, which at a saddle can be a mere contact. Energies count from the surface before the step, with any arriving gas far away. An imaginary wavenumber is from DFT's curvature along a direction that the optimiser's model gave, so its size is a lower limit. Where a molecule has no bound empty level, its LUMO is a state of its box. The dipole is the whole cell's, and is positive where its positive end is on top. Lists of vibrations hold the other atoms still, and so can give a smaller imaginary one. Positions are those of the molecule and the atoms that hold it, with the vacuum along +z."}, "known_errors": ["This method's transition states missed our check against measurements: r²SCAN+rVV10 put 18 of 19, mostly of small molecules on silicon and metals, lower against the gas than experiments do, and was off by 0.38 eV on average (76% of their mean size, or 3.7 decades in a rate at 250 °C), and rev-vdW-DF2 by 0.30 eV (59%). A second check judged r²SCAN+rVV10's mean errors by pass marks that we fixed beforehand. Its measurements are mostly of small molecules, and its desorptions mostly of weakly bound ones, near 200 K. The 55 free-energy barriers to desorption from metals were 22% off, mostly too high, which passes, but is no better than guessing one value for all (rev-vdW-DF2 was 30% off, mostly too low, and misses). Without Au and Ag r²SCAN+rVV10's error is 32%, which would miss. The 31 on bare oxides and graphite were 18% off, which passes (rev-vdW-DF2 was 29% off, and misses). The 20 prefactors of desorption were 1.5 decades off, mostly too high, which only just passes, but is no better than guessing one value for all. The 16 free-energy barriers to a first reaction on metals were 26% off, mostly too low, which misses (rev-vdW-DF2 was 26% off, mostly too low, and misses). The 14 free-energy barriers to a layer's decomposition on metals were 51% off, mostly too high, which misses, and is no better than guessing one value for all (rev-vdW-DF2 was 50% off, and misses). The worst was four times too high, in a perfect layer that left its fragments no free site, and 3 more layers gave no value. The 10 chances that a precursor reacts at a collision were 4.2 decades off, too high in 8, which misses, and is no better than guessing one value for all (rev-vdW-DF2 was 4.0 decades off, too high in 8, and misses). About half of those references are our estimates from the dose that saturates a face, whereas the calculation is for its best site. The 12 chances that H₂ or CH₄ reacts at a collision with a metal were 1.6 decades off, too high in 12, which passes (rev-vdW-DF2 was 1.0 decades off, too high in 10, and passes). The 43 full layers' densities were 27% off, which misses. On metals the outcome was right for 42 of 43 molecules that react on heating, and 18 of 27 that leave whole, which misses. Another 5 of its slowest cases hadn't ended. No rate was checked for a precursor of Mo, Ru or Hf, on a native oxide, or for any precursor on a layer.", "Outside the rates, energies are electronic ones, extrapolated to no smearing, with no zero-point, thermal or entropy terms and no spin–orbit coupling. They hold for this slab and coverage, and the slab's size wasn't varied for this case.", "The layer is one small, perfect patch, and its neighbours' rearranging adds noise to every energy. A molecule beside a gap, a step or an earlier loss may go much sooner. One that has made further bonds to the face or to its neighbours, which this layer leaves out, may go much later.", "These are calculated steps on ideal slabs, and no forecast of whether or where a film grows, even where the methods agree. A rule that we built on such steps called 22 of 50 published cases of selective deposition rightly (44%), where always saying “no selectivity” gets 25."], "doubts": ["Some of these results are doubtful; see the notes after them."], "binding": {"value": {"quantity": "adsorption energy, which is negative where it binds. With its sign turned it's the barrier to desorption, if none lies in the way of adsorption", "eV": {"r²SCAN+rVV10": -0.41, "optB88-vdW": -0.38, "rev-vdW-DF2": -0.32, "RPBE": 0.18}, "agreement": "The slab's 3 methods with dispersion agree on the sign, and span 0.09 eV, or 22% of r²SCAN+rVV10's value. RPBE, without dispersion, has the opposite sign to r²SCAN+rVV10."}, "held_by": "no bond or hydrogen bond, going by distances", "shortest_distances_Å": {"its H to the face's H": 1.91}, "states": {"the surface alone": {"bonded_neighbours_Å": {"H93": "C85 1.14, W67 2.11", "C115": "H122 1.08, C116 1.35, N114 1.38"}, "bader_charges_e": {"H93": -0.06, "C115": 0.4}, "work_function_eV": 1.91, "dipole_e_Å": 2.57}, "the free molecule": {"bonded_neighbours_Å": {"O155": "H156 0.96, H157 0.96", "H156": "O155 0.96", "H157": "O155 0.96"}, "bader_charges_e": {"O155": -1.13, "H156": 0.57, "H157": 0.57}, "homo_lumo_gap_eV": {"r²SCAN+rVV10": 7.22}}, "the bound molecule": {"bonded_neighbours_Å": {"H93": "C85 1.14, W67 2.06", "C115": "H122 1.08, C116 1.35, N114 1.38", "O155": "H156 0.96, H157 0.98", "H156": "O155 0.96", "H157": "O155 0.98"}, "bader_charges_e": {"H93": -0.07, "C115": 0.4, "O155": -1.18, "H156": 0.56, "H157": 0.56, "sum over the atoms from the gas": -0.06}, "work_function_eV": 2.06, "dipole_e_Å": 2.44}}, "vibrations": {"method": "r²SCAN+rVV10, harmonic, with imaginary wavenumbers written as negative", "moving_atoms": "H2O", "zero_point_energy_less_the_reactants_eV": 0.06, "wavenumbers_per_cm": [3792, 3514, 1630, 569, 287, 217, 174, 105, 78]}, "positions_Å": "W67 5.22 -0.58 12.68; C85 3.75 -1.07 14.65; H93 4.89 -1.01 14.66; N114 9.34 -0.12 15.33; C115 9.14 -0.03 16.69; C116 9.17 1.29 17.01; H122 8.98 -0.90 17.30; O155 6.45 -1.15 16.46; H156 6.66 -0.22 16.61; H157 6.59 -1.24 15.50"}, "reactions": [{"sort": "the group's replacement by the co-reactant", "equation": "C₅H₇N₂* + H₂O → IMe + OH*", "reacting_bonds": {"where_the_path's_search_began": "at a W atom bonded to one C and ten W, for the first molecule that was tried", "bonds_to_form": ["H156–C85"], "bonds_to_break": ["O155–H156"], "pairs_that_the_search_drew_together": ["O155–W67"], "bonds_free_to_break_or_stay": ["C85–W67", "C85–W83", "C91–W84"]}, "outcome": "One saddle was found on the path. The product has a lower form, which a learned potential found and DFT relaxed, and the way to it wasn't calculated.", "doubts": ["Some of these results are doubtful; see the notes after them."], "values": [{"quantity": "barrier, from the bound molecule to the highest saddle", "eV": {"r²SCAN+rVV10": 0.61, "optB88-vdW": 0.55, "rev-vdW-DF2": 0.55, "RPBE": 0.65}, "agreement": "The slab's 3 methods with dispersion span 0.06 eV, or 10% of r²SCAN+rVV10's value."}, {"quantity": "energy of the highest saddle, from the reactants apart", "eV": {"r²SCAN+rVV10": 0.2, "optB88-vdW": 0.17, "rev-vdW-DF2": 0.23, "RPBE": 0.83}, "agreement": "The slab's 3 methods with dispersion agree on the sign, and span 0.06 eV, or 30% of r²SCAN+rVV10's value. RPBE, without dispersion, has the same sign as r²SCAN+rVV10."}, {"quantity": "reaction energy with all the products on the surface, from the reactants apart", "eV": {"r²SCAN+rVV10": -0.61, "optB88-vdW": -0.69, "rev-vdW-DF2": -0.55, "RPBE": 0.02}, "agreement": "The slab's 3 methods with dispersion agree on the sign, and span 0.14 eV, or 23% of r²SCAN+rVV10's value."}, {"quantity": "reaction energy with the by-product in the gas, from the reactants apart", "eV": {"r²SCAN+rVV10": 1.13, "optB88-vdW": 0.95, "rev-vdW-DF2": 0.97, "RPBE": -0.95}, "agreement": "The slab's 3 methods with dispersion agree on the sign, and span 0.18 eV, or 16% of r²SCAN+rVV10's value. RPBE, without dispersion, has the opposite sign to r²SCAN+rVV10."}, {"quantity": "the same, with the product in its settled form", "eV": {"r²SCAN+rVV10": 0.85, "optB88-vdW": 0.73, "rev-vdW-DF2": 0.71, "RPBE": -1.06}, "agreement": "The slab's 3 methods with dispersion agree on the sign, and span 0.14 eV, or 16% of r²SCAN+rVV10's value. RPBE, without dispersion, has the opposite sign to r²SCAN+rVV10."}, {"quantity": "desorption energy of the by-product, which includes the surface's relaxation afterwards, with no barrier searched for", "eV": {"r²SCAN+rVV10": 1.74, "optB88-vdW": 1.64, "rev-vdW-DF2": 1.52, "RPBE": -0.97}, "agreement": "The slab's 3 methods with dispersion agree on the sign, and span 0.22 eV, or 13% of r²SCAN+rVV10's value. RPBE, without dispersion, has the opposite sign to r²SCAN+rVV10."}], "states": [{"state": "the path's start", "is": "a minimum", "energy_eV": -0.1, "lengths_Å": {"H156–C85": 2.31, "O155–H156": 0.97, "O155–W67": 2.37, "C85–W67": 3.37, "C85–W83": 2.23, "C91–W84": 2.17}, "other_bonds_since_the_reactants": "W78–H149 formed, and W67–H93 and W74–H148 parted"}, {"state": "the saddle", "is": "a saddle", "energy_eV": 0.2, "lengths_Å": {"H156–C85": 1.42, "O155–H156": 1.17, "O155–W67": 2.16, "C85–W67": 3.5, "C85–W83": 2.36, "C91–W84": 2.18}, "angles_deg": {"O155–H156–C85": 159, "W67–C85–H156": 34, "W83–C85–H156": 83}, "imaginary_wavenumber_per_cm": 1001, "bonded_neighbours_Å": {"W67": "O155 2.16, 10 W at 2.68 to 3.23", "W83": "H92 2.05, C85 2.36, 10 W at 2.74 to 3.23", "W84": "C91 2.18, 10 W at 2.73 to 3.23", "C85": "H93 1.09, H92 1.13, N86 1.44, W83 2.36", "C91": "N86 1.37, N89 1.38, W84 2.18", "O155": "H157 0.97, H156 1.17, W67 2.16", "H156": "O155 1.17"}, "bader_charges_e": {"W67": 0.32, "W83": 0.21, "W84": 0.3, "C85": -0.03, "C91": 0.62, "O155": -1.21}, "work_function_eV": 1.91, "dipole_e_Å": 2.56, "other_bonds_since_the_reactants": "W78–H149 and W83–H92 formed, and W67–H93 and W74–H148 parted"}, {"state": "the path's end", "is": "a minimum", "energy_eV": -0.61, "lengths_Å": {"H156–C85": 1.09, "O155–H156": 2.06, "O155–W67": 1.99, "C85–W67": 3.7, "C85–W83": 2.88, "C91–W84": 2.2}, "bonded_neighbours_Å": {"W67": "O155 1.99, 10 W at 2.71 to 3.22", "W83": "10 W at 2.67 to 3.21", "W84": "C91 2.20, 10 W at 2.72 to 3.21", "C85": "H156 1.09, H93 1.09, H92 1.11, N86 1.44", "C91": "N86 1.38, N89 1.38, W84 2.20", "O155": "H157 0.96, W67 1.99", "H156": "C85 1.09"}, "bader_charges_e": {"W67": 0.46, "W83": 0.01, "W84": 0.29, "C85": 0.32, "C91": 0.63, "O155": -1.18, "H156": 0.09}, "work_function_eV": 1.88, "dipole_e_Å": 2.59, "other_bonds_since_the_reactants": "W78–H149 formed, and W67–H93 and W74–H148 parted"}, {"state": "the surface after the step", "is": "a minimum", "lengths_Å": {"O155–W67": 1.95}, "bonded_neighbours_Å": {"W67": "O155 1.95, 10 W at 2.72 to 3.29", "W83": "10 W at 2.65 to 3.17", "W84": "10 W at 2.61 to 3.17", "O155": "H157 0.96, W67 1.95"}, "bader_charges_e": {"W83": -0.02, "W84": -0.06, "O155": -1.17}, "work_function_eV": 2.13, "dipole_e_Å": 2.38, "other_bonds_since_the_reactants": "W64–C127, W64–H134 and W78–H149 formed, and W74–H148 parted"}, {"state": "the leaving gas", "is": "a molecule of C₅H₈N₂", "lengths_Å": {"H156–C85": 1.09}, "bonded_neighbours_Å": {"C85": "H92 1.09, H156 1.09, H93 1.09, N86 1.45", "C91": "N89 1.36, N86 1.36", "H156": "C85 1.09"}, "bader_charges_e": {"C85": 0.41, "C91": 0.79, "H156": 0.01}, "homo_lumo_gap_eV": {"r²SCAN+rVV10": 4.9}}, {"state": "the settled product", "bonded_neighbours_Å": {"W67": "10 W at 2.61 to 3.17", "W83": "O155 2.16, 10 W at 2.71 to 3.21", "W84": "O155 2.18, 10 W at 2.64 to 3.19", "O155": "H157 0.97, W83 2.16, W84 2.18"}, "bader_charges_e": {"W67": -0.09, "W83": 0.29, "W84": 0.25, "O155": -1.23}, "work_function_eV": 2.07, "dipole_e_Å": 2.44}], "vibrations_at_its_top": {"method": "r²SCAN+rVV10, harmonic, with imaginary wavenumbers written as negative", "moving_atoms": "C5H11N2O", "zero_point_energy_less_the_reactants_eV": -0.02, "wavenumbers_per_cm": [3684, 3269, 3247, 3118, 3056, 3050, 2950, 2841, 2584, 2355, 1577, 1530, 1517, 1460, 1440, 1428, 1395, 1380, 1377, 1347, 1313, 1292, 1215, 1199, 1176, 1129, 1098, 1085, 1071, 1054, 1028, 1006, 786, 781, 755, 694, 680, 653, 631, 611, 590, 536, 462, 459, 407, 392, 361, 300, 259, 236, 199, 177, 171, 164, 95, 79, -1001]}, "positions_Å": {"the saddle": "W67 -0.70 10.91 12.69; W83 -3.24 9.85 12.76; W84 -3.45 12.59 12.76; C85 -3.11 10.13 15.11; N86 -3.27 11.43 15.69; C87 -3.21 11.71 17.04; C88 -3.25 13.06 17.16; N89 -3.35 13.57 15.88; C90 -3.40 14.98 15.59; C91 -3.35 12.57 14.93; H92 -4.09 9.85 14.63; H93 -2.99 9.40 15.91; H94 -3.13 10.94 17.78; H95 -3.22 13.70 18.02; H96 -3.64 15.54 16.49; H97 -2.46 15.33 15.17; H98 -4.21 15.18 14.86; O155 -0.66 10.81 14.85; H156 -1.72 10.32 14.83; H157 0.01 10.13 14.98", "the surface after the step": "W67 -0.76 10.91 12.92; W83 -3.27 9.84 12.63; W84 -3.44 12.53 12.58; O155 -0.66 10.95 14.86; H157 0.16 10.54 15.18"}, "notes_on_the_results": {"doubts": ["By the saddle, W74–H148 parted too. The energies include that."]}}], "notes_on_the_results": {"doubts": ["The layer is crowded, in that its weakest molecule gains 1.5 eV less than a lone one in r²SCAN+rVV10. Any one molecule's loss can relieve that, so a fast loss may only thin the layer."]}, "run_times": ["r²SCAN+rVV10 relaxation, with the learned potential PET-MAD choosing the steps, 6 runs (142 to 157 atoms): 167 to 673 s each on 16 vCPUs (AMD EPYC).", "r²SCAN+rVV10 single point, with a search for lower electronic states, 9 runs (142 to 157 atoms): 1,126 to 3,164 s each on 16 vCPUs (AMD EPYC, Intel Xeon).", "r²SCAN+rVV10 relaxation of a molecule in the DFT code, with the learned potential PET-MAD choosing the steps, 2 runs (3 to 15 atoms): 14 to 37 s each on 8 vCPUs (AMD EPYC).", "r²SCAN+rVV10 single point of a molecule in the DFT code, with a search for lower electronic states, 2 runs (3 to 15 atoms): 15 to 87 s each on 8 vCPUs (AMD EPYC, Intel Xeon).", "search for the step's paths with the learned potential PET-MAD and D3(BJ) (157 atoms): 5,309 s on 32 vCPUs (AMD EPYC).", "r²SCAN+rVV10 search for saddles and their ends in the DFT code, with the learned potential PET-MAD choosing the steps (157 atoms): 4,883 s on 16 vCPUs (AMD EPYC).", "anneals by molecular dynamics, and relaxations with a learned potential, and not DFT (142 atoms): 58 s on one shared H100.", "rev-vdW-DF2 single point, with a search for lower electronic states, 2 runs (142 to 154 atoms): 1,445 to 1,872 s each on 16 vCPUs (Intel Xeon).", "optB88-vdW single point, with a search for lower electronic states, 2 runs (142 to 154 atoms): 455 to 529 s each on 16 vCPUs (AMD EPYC).", "RPBE single point, with a search for lower electronic states, 2 runs (142 to 154 atoms): 509 to 1,593 s each on 16 vCPUs (AMD EPYC, Intel Xeon).", "rev-vdW-DF2 single point of a molecule in the DFT code, with a search for lower electronic states, 2 runs (3 to 15 atoms): 9 to 71 s each on 8 vCPUs (AMD EPYC, Intel Xeon).", "optB88-vdW single point of a molecule in the DFT code, with a search for lower electronic states, 2 runs (3 to 15 atoms): 16 to 70 s each on 8 vCPUs (AMD EPYC, Intel Xeon).", "RPBE single point of a molecule in the DFT code, with a search for lower electronic states, 2 runs (3 to 15 atoms): 6 to 44 s each on 8 vCPUs (AMD EPYC, Intel Xeon).", "rev-vdW-DF2 single points on 4 structures in the DFT code, with a search for lower electronic states (157 atoms): 2,455 s on 16 vCPUs (Intel Xeon).", "optB88-vdW single points on 4 structures in the DFT code, with a search for lower electronic states (157 atoms): 5,043 s on 16 vCPUs (Intel Xeon).", "RPBE single points on 4 structures in the DFT code, with a search for lower electronic states (157 atoms): 2,458 s on 16 vCPUs (AMD EPYC).", "r²SCAN+rVV10 force constants by finite differences in the DFT code, 10 runs (142 to 157 atoms): 780 to 7,340 s each on 16 vCPUs (AMD EPYC, Intel Xeon).", "r²SCAN+rVV10 force constants by finite differences in the DFT code, 2 runs (3 to 15 atoms): 57 to 1,730 s each on 8 vCPUs (AMD EPYC, Intel Xeon)."]}